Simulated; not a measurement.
{"film": "amorphous InGaZnO₄ of low density (4.75 g/cm³)", "defect": "an oxygen vacancy", "method": "Plane-wave PAW DFT in VASP 6.6.1, with the potentials In_d, Ga_d_GW, Zn, O and H, at 450 eV, in a periodic amorphous cell of about 72 metal atoms, made self-consistent at the one k-point (¼, ¼, ¼). Each run begins with a rough one in PBEsol, which in a charged cell gives a BRMIX warning, as it starts from neutral atoms. Every run is a single point at a structure that r²SCAN relaxed in our DFT code, in a cell that a learned potential had quenched. A defect's structure is a minimum from a search about one site. It needn't be the lowest there, nor its charge the stable one. The cell has one defect for about 100 O, and a uniform background cancels any charge. Its O are matched to the perfect film's by the least movement, which also names any vacant site, and a distance from the defect is from the nearest of that site and its H. r²SCAN and LAK are meta-GGAs, and HSE06 is a screened hybrid. A quadrupole coupling, as NMR sees it, is C_Q = eQV_zz/h, where V_zz is the largest principal value in size of the electric field gradient at the nucleus, with the atoms at rest and no spin. η is that tensor's asymmetry, from 0 to 1, and near 1 the sign of C_Q means little. Q is 2.85783 for ²H, −25.58 for ¹⁷O, 772 for ¹¹⁵In, 107 for ⁷¹Ga and 122 for ⁶⁷Zn, in mb (Pyykkö, Mol. Phys. 116, 1328, 2018), the last good to 8%. The cores are frozen, so their polarisation is left out. The atoms described are any H, any hydroxyl's O, the nearest metal to any H on metal and, where electrons are trapped, the nearby metal or pair of metals whose spheres gain most s electrons in r²SCAN. Beside an H, those must also match the metals that hold the electrons in our DFT code. If that leaves no O or no metal, the most changed one is added, which is that within 4 Å whose 1s level the defect moves most, up or down. In, Ga and Zn count as bonded to O within 2.65, 2.35 and 2.5 Å, and to H within 2.45, 2.2 and 2.25, and H to O within 1.3.", "film's_making": "The film is modelled by 8 cubic, periodic and stoichiometric cells of 168 atoms, with no surface and no hydrogen of their own. A learned potential cooled each from a melt, at 10 K/ps from 1,900 to 700 K, in a swollen box that it then released, which left it less dense, with wider voids. r²SCAN relaxed the cells to zero pressure, though a cube keeps a shear stress of about 1 GPa, and aged them: it put a vacancy (neutral, and +2) or a proton at each O, or a hydride beside each metal atom, relaxed, undid that and relaxed again, and kept any form that was over 0.04 eV lower with no O–O or metal–metal bond. A wider search can still find lower ones. A sputtered or ALD film isn't made so, and its structure may differ.", "known_errors": "Against PySCF's r²SCAN with all electrons in 11 small molecules, the gradients at In, Ga and Zn were on average 10 to 12% too small with the usual potentials, and 2 to 4% with semicore ones, which free the next s and p shells. With either they were about 4% too small at O, and 3% too large at H. In four cells of amorphous InGaZnO₄, semicore potentials raised In's by 10%, Ga's by 9% and Zn's by 4%. No value here is corrected for that. In five defects' cells with the usual potentials, a cutoff of 600 eV or four k-points moved an element's in r²SCAN by under 1% on average. No larger cell was tried, and no second code has repeated a film.", "lab_check": "Against seven measured couplings of Zn, Ga and O in crystalline oxides and hydroxides, r²SCAN's median miss was 20%, which misses our bar of 15%, LAK's 20% and HSE06's 18%. r²SCAN's were 20 to 26% too small at three Ga, 43% at the one Zn, and up to 17% too large at three O. With semicore potentials, which we tried afterwards, its median miss was 18%. We found none at In or H, or in a film.", "series": "Quadrupole couplings: oxygen vacancies in amorphous InGaZnO₄ of low density (4.75 g/cm³)", "cell": {"name": "cell 3, site 135", "atoms_with_no_defect": "In24 Ga24 Zn24 O96", "side_Å": 13.65, "film's_density_g/cm³": 4.75}, "charge": "+2", "metals_about_the_vacant_site_in_the_perfect_film": "In2Ga", "atoms_within_4_Å_of_the_defect_or_described_below,_by_their_numbers_in_this_cell,_xyz_in_Å": "the vacant site: 0.00 0.00 0.00; O 159: -0.36 1.71 1.12; In 16: 1.40 1.72 0.14; Ga 45: 0.10 0.25 2.28; O 82: 0.44 1.77 -1.79; O 146: -0.30 -1.53 2.06; O 117: 1.93 0.43 1.89; Zn 56: -0.47 -2.75 0.55; O 128: 1.17 -2.87 -0.54; In 15: 0.63 0.26 -3.18; O 122: 3.19 1.12 -0.47; O 103: 0.05 -1.70 -3.34; O 137: -0.71 1.15 3.64", "about_this_form": ["The film doesn't go back once this defect is undone, so its changes include a lasting rearrangement."], "nuclei": [{"nucleus": "¹⁷O of atom 128", "is": "the most changed O within 4 Å", "neighbours_(and_how_many_O_each_metal_has)": "Ga at 1.84 Å (4 O), Zn at 1.98 Å (4 O), In at 2.11 Å (5 O)", "from_the_defect_Å": 3.14, "in_the_perfect_film": "Ga at 1.78 Å (4 O), Zn at 2.03 Å (4 O), In at 2.07 Å (4 O)", "moved_from_there_Å": 0.48, "in_the_perfect_film_in_r²SCAN": {"C_Q_MHz": 4.74, "η": 0.96}, "C_Q_MHz": {"r²SCAN": 4.63, "LAK": 4.25, "HSE06": 4.89}, "η": {"r²SCAN": 0.07, "LAK": 0.09, "HSE06": 0.08}}, {"nucleus": "¹¹⁵In of atom 16", "is": "the most changed metal within 4 Å", "neighbours": "O at 1.99, 2.02, 2.15 and 2.24 Å; nearest metal Ga at 2.90 Å", "from_the_defect_Å": 2.22, "in_the_perfect_film": "O at 2.02, 2.02, 2.10 and 2.12 Å; nearest metal Ga at 3.06 Å", "moved_from_there_Å": 0.49, "in_the_perfect_film_in_r²SCAN": {"C_Q_MHz": 266, "η": 0.93}, "C_Q_MHz": {"r²SCAN": 610, "LAK": 594, "HSE06": 646}, "η": {"r²SCAN": 0.82, "LAK": 0.83, "HSE06": 0.84}}], "other_atoms_within_4_Å": {"columns": "the atom (and its neighbours), its distance from the defect in Å, C_Q in MHz in the perfect film in r²SCAN, the same here in r²SCAN, LAK and HSE06, and η here in r²SCAN", "rows": ["O 159 (In2Ga, was In2Zn) 2.08 -4.19 5.12 4.78 5.27 0.50", "Ga 45 (4 O) 2.29 9.6 25.5 25.5 26.2 0.42", "O 82 (In2Ga) 2.55 5.71 6.30 5.85 6.54 0.17", "O 146 (Ga2Zn) 2.58 4.92 5.37 4.96 5.56 0.36", "O 117 (In2GaZn, was InGaZn) 2.73 4.91 3.48 3.07 3.69 0.08", "Zn 56 (4 O) 2.85 -24.8 30.6 31.0 31.1 0.71", "In 15 (4 O, was 5 O) 3.25 -140 225 219 238 0.60", "O 122 (In2Zn) 3.41 -3.24 4.39 3.94 4.64 0.86", "O 103 (In2Zn) 3.75 5.40 3.84 3.61 3.94 0.70", "O 137 (InGaZn) 3.88 4.95 4.44 3.96 4.70 0.27"]}, "run_times": ["r²SCAN ground state, with core levels and field gradients, in VASP, 2 runs (167 to 168 atoms): 562 to 928 s each on 16 vCPUs (Intel Xeon).", "LAK ground state, with core levels and field gradients, in VASP (167 atoms): 1,086 s on 16 vCPUs (AMD EPYC).", "HSE06 ground state, with core levels and field gradients, in VASP (167 atoms): 2,889 s on 16 vCPUs (Intel Xeon)."]}